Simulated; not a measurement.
{"formula": "TiN", "space_group": "Fm-3m", "property": "barrier to an atom's migration", "of": {"atom": "N", "mechanism": "vacancy", "path": "the easiest"}, "method": {"name": "r²SCAN in a supercell, on paths from nudged elastic bands in the learned potential PET-MAD", "program": "The DFT code, with UPET 0.3.1 and ASE 3.30 for the paths"}, "notes": ["The barrier is the least energy, above the lowest form of one isolated vacancy, at which the hops that were found join into an endless path. The energy to make the vacancy, its binding to other defects, and zero-point motion are left out.", "The supercell has 54 atoms and repeats every 9.0 Å, with the crystal's lattice held. The vacancy is neutral, since the crystal is a metal.", "The potential's own values and the size corrections come from structures that the learned potential PET-MAD relaxed and DFT didn't. The potential was trained on r²SCAN.", "Each energy has its own size correction, for the strain between the defect and its periodic copies, which the potential finds in a cell of 324 atoms.", "Fixed settings of the search for hops, unless a run says otherwise: BFGS relaxes the defect's forms to 0.015 eV/Å or for 150 steps, whichever comes first. A band starts with 5 to 9 images between its ends, and has springs of 1 eV/Å² and the improved tangent. FIRE moves it to 0.3 eV/Å or for 25 steps, and then, with its top image climbing and looser limits for the others, to 0.04 eV/Å or for 80 steps. A band that passes a resting place is split there. A top image that hasn't settled is then moved on its own, by BFGS. A hop is given up if its ends relax to other places, if over 0.12 eV/Å is left on its top image, or if an atom jumps over 2.2 Å between images. In a larger cell BFGS relaxes each form and saddle to 0.01 eV/Å or for 110 steps, with a saddle kept from moving along its band. Any band still running 120 minutes into the search is stopped, and so is any relaxation at 180 minutes.", "Fixed settings of DFT's correction of a hop: it takes up to 10 quasi-Newton steps, which start from the potential's force constants and move no atom over 0.2 Å. They end once the next is predicted to change the energy by under 0.02 eV, or 0.06 after the last that is allowed, and that change is added. A saddle whose first forces reach 0.15 eV/Å (rms) is also tested by a step off it."], "caution": "Some of these results are doubtful; see the notes after them.", "values": {"barrier_eV": 3.67, "path_crosses_the_crystal": "in all three directions", "hops_calculated_in_DFT": [{"between": "two N sites", "length_Å": 2.99, "direction": "along ⟨110⟩", "saddle_above_the_lowest_form_eV": 3.67}], "neighbours_of_the_moving_atom": {"at_the_limiting_saddle": "2 Ti at 1.80 Å, 4 more Ti at 2.42 to 2.47 Å and 4 N at 2.64 Å", "nearest_other_atom_there": "Ti at 3.39 Å", "nearest_Ti_there_had_they_not_moved": "1.50 Å", "nearest_Ti_when_it_is_on_its_lattice_site": "6 at 2.12 Å"}, "size_correction_in_the_barrier_eV": -0.17, "by_the_learned_potential_alone": {"barrier_eV": 3.55, "energies_along_the_limiting_hop_without_size_correction_eV": [0.0, 1.23, 3.07, 3.72, 3.2, 1.37, 0.0], "limiting_hop_bows_by_Å": 0.0}}, "structure": {"cell": {"a": 4.232}, "sites": [["Ti", "4a", 0, 0, 0], ["N", "4b", 0.5, 0.5, 0.5]], "relaxed_in": "r²SCAN", "starting_structure": "a measured one from the Crystallography Open Database"}, "ground_state": {"method": "r²SCAN", "program": "dft", "energy_above_hull_meV_per_atom": 0, "magnetic_order": "none"}, "notes_on_the_results": {"notes": ["On the potential's vacancy and saddle, r²SCAN found forces of 0.17 eV/Å (rms). Relaxing them in r²SCAN moved atoms by up to 0.05 Å. That took 1 step for the vacancy and 1 step for the saddle.", "The potential's own barrier is rough, as any over 3 eV is, since a potential learns few cells that are so squeezed.", "In the supercell the potential has 3.72 eV for the saddle that limits its own easiest path, and on the same structures, with no atom moved, a second potential, PET-OMat, has 3.59 eV.", "The search follows a limited number of forms and hops, and can miss a lower path. Of 2 candidate hops, 1 was followed to a saddle."]}, "run_times": {"this_property": ["The learned potential PET-MAD, relaxations and nudged elastic bands for a vacancy's hops (53 atoms, at least 1 path, minima and saddles relaxed again with 323 atoms): 64 s on 16 vCPUs (AMD EPYC).", "The learned potential PET-MAD, finite-difference Hessian to precondition DFT's steps, 2 runs (53 atoms): 55 to 62 s each on 4 vCPUs (AMD EPYC).", "r²SCAN single point, 5 runs (53 atoms, 5×5×5 k-mesh): 24 s to 1.8 min each on 16 vCPUs, summing to 5.9 min.", "Together these used 2.0 vCPU-hours."]}}